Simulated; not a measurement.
{"formula": "CaIrBr6", "space_group": "C2/m", "property": "magnetic ground state among collinear orders", "method": {"name": "r²SCAN+rVV10", "program": "The DFT code, and the DFT code for spin–orbit coupling, in r²SCAN's locally collinear form", "known_error": "On insulators without a U in our tests, it told rightly whether a magnet has a net moment or is an antiferromagnet in 124 of 135, missed measured ordered moments by 0.4 μB on average, and gave an order to 9 of 22 that really have none. Its competing phases and elements may have used any of our builds. Put on one zero, their energies agreed within 0.13 meV per atom in nine of ten, but about one magnetic run in fifty ended in another state."}, "notes": ["The moments are spins alone, and a site's is that within a sphere whose radius is about 0.4 of its atom's shortest bond. That holds only a third to three quarters of a 4d or 5d ion's spin.", "A label such as Br1 counts that element's sites, in the structure's order.", "The values with spin–orbit coupling rest on a further run, with no atom moved and the spins started along c. All the others leave it out.", "The ground state's two gaps alone don't show whether spin–orbit coupling has inverted the bands.", "Without a U, the gap in r²SCAN+rVV10 of a compound with moments on an open d shell can be several times too narrow.", "The magnetic orders were compared without spin–orbit coupling, which is strong on Ir, and can change which is lowest."], "caution": "Some of these results are doubtful; see the notes after them.", "structure": {"cell": {"a": 8.134, "b": 10.172, "c": 6.939, "beta": 112.14}, "sites": [["Ca", "2a", 0, 0, 0], ["Ir", "2c", 0, 0, 0.5], ["Br", "4i", 0.2705, 0, 0.4231], ["Br", "8j", 0.1321, 0.1746, 0.7681]], "relaxed_in": "r²SCAN+rVV10", "starting_structure": "a calculated one from the Alexandria database"}, "values": {"magnetic_order": "ferromagnetic", "kind_of_order_is_decided_in_this_method": false, "net_moment_μB_per_formula_unit": 1.0, "magnetisation_T": 0.044, "site_moments_μB": {"Ir": 0.52, "Br1": 0.09}, "with_spin_orbit": {"sizes_of_spin_moments_μB": {"Ir": 0.3}, "net_spin_moment_μB_per_formula_unit": 0.59}, "without_it_on_the_same_k_points": {"sizes_of_spin_moments_μB": {"Ir": 0.52}, "net_spin_moment_μB_per_formula_unit": 1.0}, "list_of_orders": [{"order": "parallel spins", "energy_meV_per_magnetic_atom": 0}, {"order": "spins opposed in none of the Ir–Ir pairs at 6.51 Å and all at 6.94 Å", "energy_meV_per_magnetic_atom": 0.4}, {"order": "spins opposed in half of the Ir–Ir pairs at 6.51 Å and none at 6.94 Å", "energy_meV_per_magnetic_atom": 1.9}, {"order": "spins opposed in half of the Ir–Ir pairs at 6.51 Å and all at 6.94 Å", "energy_meV_per_magnetic_atom": 2.0}, {"order": "spins opposed in all of the Ir–Ir pairs at 6.51 Å and all at 6.94 Å", "energy_meV_per_magnetic_atom": 2.9}]}, "ground_state": {"method": "r²SCAN+rVV10", "program": "The DFT code, and the DFT code for spin–orbit coupling, in r²SCAN's locally collinear form", "energy_above_hull_meV_per_atom": 96}, "notes_on_the_results": {"notes": ["By their coarse meshes of k-points, the list's energies can be several meV off.", "The magnetic order is undecided, since the lowest states are too close to rank with confidence. One of them has opposed spins and no net moment, and the values are for another.", "This is the lowest state found from 12 collinear starts. The list's distances and energies, per Ir, are from rougher runs with fewer k-points, on the structure relaxed from parallel spins. With the full k-points, and relaxed only where that promised a gain, the best other state lies 0.4 meV per Ir higher. The list leaves out further states, from +3.3 up.", "The two runs' gaps are 0.31 eV with the coupling and 0.15 eV without it. The gap with the coupling is given as it stands, so its difference from the ground state's own gap includes the change of PAW data. The spins' common axis was held where it started, and another may be lower in energy.", "With spin–orbit coupling, Ir's spin density can point many ways within each atom, and r²SCAN has no unique form for that. The run with it takes the locally collinear form, which follows the spin's direction at each point. The gap and Ir's spin can depend strongly on that choice, and on the code. The projected form, which is the DFT code's default and takes only the spin along one axis, tends to give narrower gaps, and the multicollinear form wider ones. None is known to be the most accurate.", "The integral of the spin density's size, whatever its direction, is 1.06 μB per formula unit with the coupling and 1.09 without it."]}}